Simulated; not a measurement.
{"formula": "K2Dy4Cu4S9", "space_group": "C2/m", "property": "Bader charges", "method": {"name": "r²SCAN, with Bader's analysis of the density", "program": "our DFT code", "known_error": "In our tests on ten compounds of lanthanides with 4f in the core, our DFT code's charge on the lanthanide was 0.03 to 0.08 e higher than VASP's, and no other element's differed by more."}, "notes": ["Sites are numbered by element in the order of the structure's list, and are given only where an element's atoms differ by 0.05 e or more.", "A Bader charge is not an oxidation state: in a salt it's usually smaller, and in an alloy it also counts how the atoms share the space.", "Our own script averages the atoms' charges, and gives any maximum of the density on a bond between two like atoms of a non-metal or metalloid to those atoms.", "The remaining notes are on the crystal's structure and ground state.", "Dy is calculated as trivalent, with its 4f electrons held in the core, so their moment and levels are left out. Its PAW file is pslibrary's, regenerated with an added f projector that was set by agreement with VASP.", "r²SCAN puts Cu's and Ag's filled d levels too high, so such a compound's gap is typically 0.6 to 1.1 eV too narrow, and can close."], "values": {"mean_charges_e": {"K": 0.83, "Dy": 1.93, "Cu": 0.45, "S": -1.24}, "charges_of_unlike_sites_e": {"Dy1": 1.9, "Dy2": 1.95, "S1": -1.38, "S2": -1.23, "S3": -1.3, "S4": -1.19, "S5": -1.17}, "mean_basin_volumes_Å3": {"K": 20.0, "Dy": 15.3, "Cu": 13.6, "S": 27.3}}, "structure": {"cell": {"a": 13.679, "b": 3.932, "c": 15.844, "beta": 109.64}, "sites": [["K", "4i", 0.0283, 0, 0.7688], ["Dy", "4i", 0.2339, 0, 0.6047], ["Dy", "4i", 0.3452, 0, 0.9458], ["Cu", "4i", 0.246, 0, 0.2285], ["Cu", "4i", 0.4312, 0, 0.5389], ["S", "2a", 0, 0, 0], ["S", "4i", 0.1366, 0, 0.4248], ["S", "4i", 0.3003, 0, 0.1038], ["S", "4i", 0.349, 0, 0.7785], ["S", "4i", 0.3906, 0, 0.3733]], "relaxed_in": "r²SCAN", "starting_structure": "a measured one from the Crystallography Open Database"}, "ground_state": {"method": "r²SCAN", "program": "our DFT code", "energy_above_hull_meV_per_atom": 2, "magnetic_order_without_4f_moments": "none"}, "run_times": {"this_property": ["Our DFT code, r²SCAN single point with Bader charges (19 atoms, 120 k-points): 26 s on 16 vCPUs (AMD EPYC)."]}}